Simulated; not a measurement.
{"formula": "Ir2AuSn4", "space_group": "R-3m", "property": "optical response and colour of a metal", "method": {"name": "r²SCAN", "program": "dft", "known_error": "In our tests on 21 metals, its reflectance near 633 nm missed the measured one by 4 percentage points in the median, but by 19 to 28 in copper, TiN and AuAl₂, and in an earlier test by 38 in VN."}, "notes": ["The spectrum is that of independent particles, without local fields or spin–orbit coupling. The free electrons' damping isn't calculated, but taken as 0.1 eV. The transitions between bands are smeared by 0.1 eV, and their lifetimes, which would smooth peaks and dips, are left out.", "A reflectance is a flat surface's at normal incidence, and the colour is that of its mirror reflection in daylight. They and ε are means over polarisations. The film is free-standing and has that mean ε, and the sunlight is AM1.5G. The sphere is far smaller than the wavelength, and a value for a range is a mean over photon energy.", "The lowest plasmon is taken as the first energy at which ε₁ rises through zero with an ε₂ under 2, or under 5 if that zero is sharp. The strongest peak of energy loss can lie far higher. Over 8 eV ε₁ often grazes zero, so the plasmon can be many eV wide, and another zero could have counted. Its energy hasn't been tested against measurement."], "structure": {"cell": {"a": 4.284, "c": 28.07}, "sites": [["Ir", "6c", 0, 0, 0.0986], ["Au", "3a", 0, 0, 0], ["Sn", "6c", 0, 0, 0.1985], ["Sn", "6c", 0, 0, 0.388]], "relaxed_in": "r²SCAN", "starting_structure": "a calculated one from the Alexandria database"}, "values": {"unscreened_plasma_energy_of_free_electrons_eV": 5.59, "least_unscreened_plasma_energy_over_polarisations_eV": 3.93, "polarisation_of_plasmon_and_onset": "across c", "lowest_plasmon_eV": 16.06, "interband_onset_eV": null, "reflectance_percent": {"450 nm": 52, "550 nm": 52, "633 nm": 50, "650 nm": 50}, "permittivity_at_633_nm": {"ε1": 0.88, "ε2": 15}, "interband_ε2": {"0.5 eV": 50, "0.75 eV": 36, "1 eV": 24, "1.25 eV": 17, "1.5 eV": 17, "2 eV": 15, "3 eV": 13, "5 eV": 8.4}, "colour_CIELAB": {"L*": 77, "a*": -1, "b*": 0, "C*": 1}, "sunlight_absorbed_by_an_opaque_piece_percent": 41, "daylight_through_a_10_nm_film_percent": 28, "width_of_hyperbolic_range_eV": 0.0, "absorption_of_a_small_sphere_in_water_um2_per_um3": {"400 to 700 nm": 15, "700 to 1350 nm": 6.5}, "mean_interband_ε2_from_800_to_2500_nm": 27}, "ground_state": {"method": "r²SCAN", "program": "dft", "energy_above_hull_meV_per_atom": 9, "magnetic_order": "none"}, "notes_on_the_results": {"notes": ["The free electrons' plasma energy is 5.59 eV (6.3 across c and 3.9 along c). The plasmon is given for light polarised across c, where the crystal conducts best. That polarisation's ε₁ first rises through zero at 4.08 eV, but with an ε₂ of 7.5 that is too damped to count as a plasmon. The lowest zero that is sharp, or has little loss, is the plasmon at 16.06 eV.", "For light polarised across c, the ε₂ of the transitions between bands is already over 1 at 0.3 eV, the lowest energy that is looked at, so no onset is given. A clear window, in which it stays under 1 just above the plasmon, is looked for only where the plasmon lies under 5 eV.", "At 633 nm, by axis, ε is −3.8 + 17i across c and 10 + 11i along c. Depending on the polarisation, it reflects 56% across c and 39% along c, a contrast of 17 points.", "The absorption of a small sphere of it in water has no strong, clear peak between 0.5 and 5 eV, but rises to 59 μm² per μm³ by 5 eV. The sphere's plasmon needs ε₁ near −3.5 and a small ε₂.", "From 1.28 eV to 4.08 eV, ε₁ is negative for one polarisation and positive for another, and that is the widest of several such stretches. But to count as hyperbolic it has to be larger in size than ε₂ in both, and no such range is 0.05 eV wide. Within that stretch it comes nearest at 1.68 eV, where ε is −8.3 + 19i across c and 5.5 + 10i along c."]}, "run_times": {"this_property": ["r²SCAN single point with independent-particle optics (7 atoms, 400 k-points, 53 empty bands): 13 min on 4 vCPUs (AMD EPYC)."]}}